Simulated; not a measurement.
{"formula": "HfPd5Al4", "space_group": "P4/mmm", "property": "electric field gradients and quadrupole couplings", "method": {"name": "r²SCAN", "program": "our DFT code", "known_error": "These runs use our DFT code's usual PAW data, as the ground state did."}, "notes": ["The gradients are for atoms at rest. Vzz is the tensor's principal value of largest size. A coupling is the size of eQVzz/h, for the isotope's tabulated quadrupole moment Q (Stone, IAEA, INDC(NDS)-0833, 2021). A site's number counts its element's sites in the structure's order.", "Spin–orbit coupling is left out, which can move the gradients at and beside Hf. In our tests it moved some heavy elements' by next to nothing, and Bi's in Bi₂Se₃ by over half.", "The gradients are those of the magnetic state, whose order, uneven filling of the orbitals or slight distortion can give a site a gradient or an asymmetry that the structure's symmetry forbids. Where it makes a site's atoms differ, the largest is given. An NQR line leaves out the hyperfine field of that order, which would split it."], "caution": "Some of these results are doubtful; see the notes after them.", "values": {"sites": {"Hf": {"Vzz_1e21_V_per_m2": -8.36, "asymmetry": 0.0, "isotope": "177Hf", "quadrupole_coupling_size_MHz": 681, "highest_NQR_line_MHz": 146}, "Pd1": {"Vzz_1e21_V_per_m2": 0.45, "asymmetry": 0.0, "isotope": "105Pd", "quadrupole_coupling_size_MHz": 7.23, "highest_NQR_line_MHz": 2.17}, "Pd2": {"Vzz_1e21_V_per_m2": -1.99, "asymmetry": 0.0, "isotope": "105Pd", "quadrupole_coupling_size_MHz": 31.8, "highest_NQR_line_MHz": 9.53}, "Pd3": {"Vzz_1e21_V_per_m2": -0.89, "asymmetry": 0.0, "isotope": "105Pd", "quadrupole_coupling_size_MHz": 14.2, "highest_NQR_line_MHz": 4.27}, "Al1": {"Vzz_1e21_V_per_m2": 0.24, "asymmetry": 0.0, "Vzz_axis": "along c", "isotope": "27Al", "quadrupole_coupling_size_MHz": 0.843, "highest_NQR_line_MHz": 0.253}, "Al2": {"Vzz_1e21_V_per_m2": -0.06, "asymmetry": 0.0, "Vzz_axis": "along c", "isotope": "27Al", "quadrupole_coupling_size_MHz": 0.228, "highest_NQR_line_MHz": 0.068}}}, "structure": {"cell": {"a": 3.04, "c": 16.139}, "sites": [["Hf", "1a", 0, 0, 0], ["Pd", "1d", 0.5, 0.5, 0.5], ["Pd", "2h", 0.5, 0.5, 0.1222], ["Pd", "2h", 0.5, 0.5, 0.3094], ["Al", "2g", 0, 0, 0.2136], ["Al", "2g", 0, 0, 0.4051]], "relaxed_in": "r²SCAN", "starting_structure": "a calculated one from the Alexandria database"}, "ground_state": {"method": "r²SCAN", "program": "our DFT code", "energy_above_hull_meV_per_atom": 50, "magnetic_order": "antiferromagnetic", "kind_of_order_is_decided_in_this_method": false}, "notes_on_the_results": {"notes": ["At Al1, a coarser mesh of k-points changes the gradient by 9%.", "At Al2, a coarser mesh of k-points changes the gradient by 37%.", "By Löwdin's projections in our DFT code, Al1's p orbital along the axis of Vzz holds 0.79 electrons, and the two across it 0.76 each on average; Al2's p orbital along the axis of Vzz holds 0.76 electrons, and the two across it 0.76 each on average. These counts move charge from anions to cations, so they compare only between sites with like neighbours, and to about 0.03 electron. In our tests an imbalance of under 0.2 electron followed the gradient poorly.", "The gradient at Pd1, Pd2 and Pd3 is what is left of large parts that cancel. In our repeats of gradients over 0.3 × 10²¹ V/m² that passed our other checks, our DFT code's and VASP's sizes differed by over a quarter at 3 of 36 sites of Pd.", "At Hf, Pd1, Pd2 and Pd3, a coarser mesh of k-points may change the gradient by up to a quarter, or by 0.04 × 10²¹ V/m² where it is small.", "The remaining notes are on the crystal's structure and ground state.", "The magnetic order is undecided, since the lowest states are too close to rank with confidence. DFT often gives a metal weak moments that the real one lacks, so this one's may not be real."]}, "run_times": {"this_property": ["Our DFT code, r²SCAN single point with electric field gradients (20 atoms, 648 k-points, spin-polarised): 3.6 min on 16 vCPUs (Intel Xeon).", "Our DFT code, r²SCAN single point with electric field gradients on a coarser k-mesh as a check (20 atoms, 288 k-points, spin-polarised): 6.4 min on 4 vCPUs (Intel Xeon).", "Our DFT code, r²SCAN single point, 2 runs (20 atoms, 288 k-points, spin-polarised): 56 s each on 16 vCPUs (AMD EPYC).", "Together these used 1.9 vCPU-hours."]}}